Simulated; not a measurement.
{"formula": "Rh2FeSb", "space_group": "I4/mmm", "property": "optical response and colour of a metal", "method": {"name": "r²SCAN", "program": "dft", "known_error": "In our tests on 21 metals, its reflectance near 633 nm missed the measured one by 4 percentage points in the median, but by 19 to 28 in copper, TiN and AuAl₂, and in an earlier test by 38 in VN."}, "notes": ["The spectrum is that of independent particles, without local fields or spin–orbit coupling. The free electrons' damping isn't calculated, but taken as 0.1 eV. The transitions between bands are smeared by 0.1 eV, and their lifetimes, which would smooth peaks and dips, are left out.", "A reflectance is a flat surface's at normal incidence, and the colour is that of its mirror reflection in daylight. They and ε are means over polarisations. The film is free-standing and has that mean ε, and the sunlight is AM1.5G. The sphere is far smaller than the wavelength, and a value for a range is a mean over photon energy. The dip is the lowest clear local minimum from 390 to 750 nm, and its place is only rough.", "These are the figures of the magnetic order that is given, and can change much with that order. The plasma energy and colour can be far off if the moments are false.", "The lowest plasmon is taken as the first energy at which ε₁ rises through zero with an ε₂ under 2, or under 5 if that zero is sharp. The strongest peak of energy loss can lie far higher. Over 8 eV ε₁ often grazes zero, so the plasmon can be many eV wide, and another zero could have counted. Its energy hasn't been tested against measurement.", "The remaining notes are on the crystal's structure and ground state.", "r²SCAN puts the magnetic metals Cr, Fe and Co too low in energy beside many of their compounds, so one that has been made can seem unstable, most of all where that element is among its competing phases.", "r²SCAN can give a metal moments that are too large, or that the real one lacks, and can choose the wrong order."], "values": {"unscreened_plasma_energy_of_free_electrons_eV": 5.28, "least_unscreened_plasma_energy_over_polarisations_eV": 4.66, "polarisation_of_plasmon_and_onset": "along c", "lowest_plasmon_eV": 17.21, "interband_onset_eV": null, "reflectance_percent": {"450 nm": 53, "550 nm": 55, "633 nm": 51, "650 nm": 51}, "permittivity_at_633_nm": {"ε1": 6.9, "ε2": 22}, "dip_in_reflectance": {"wavelength_nm": 740, "reflectance_percent": 49}, "interband_ε2": {"0.5 eV": 26, "0.75 eV": 24, "1 eV": 25, "1.25 eV": 20, "1.5 eV": 17, "2 eV": 22, "3 eV": 18, "5 eV": 7.4}, "colour_CIELAB": {"L*": 78, "a*": -2, "b*": 1, "C*": 2}, "sunlight_absorbed_by_an_opaque_piece_percent": 44, "daylight_through_a_10_nm_film_percent": 19, "width_of_hyperbolic_range_eV": 0.0, "absorption_of_a_small_sphere_in_water_um2_per_um3": {"400 to 700 nm": 12, "700 to 1350 nm": 6.1}, "mean_interband_ε2_from_800_to_2500_nm": 22}, "structure": {"cell": {"a": 4.029, "c": 7.327}, "sites": [["Rh", "4d", 0, 0.5, 0.25], ["Fe", "2a", 0, 0, 0], ["Sb", "2b", 0, 0, 0.5]], "relaxed_in": "r²SCAN", "starting_structure": "a calculated one from the Materials Cloud three-dimensional crystals database, as copied in the data set Massive Atomic Diversity"}, "ground_state": {"method": "r²SCAN", "program": "dft", "energy_above_hull_meV_per_atom": 115, "magnetic_order": "ferromagnetic"}, "notes_on_the_results": {"notes": ["The DFT code found the electrons' ground state again for the spectrum, with its own PAW datasets, at the structure that an earlier build had relaxed. The spectrum's ε₁ includes, at each photon energy, the part from the empty bands above those that are summed, and from the atoms' cores where their datasets allow that.", "The free electrons' plasma energy is 5.28 eV (4.7 across c and 6.3 along c). The plasmon is given for light polarised along c, where the crystal conducts best. That polarisation's ε₁ first rises through zero at 1.65 eV, but with an ε₂ of 16 that is too damped to count as a plasmon. The lowest zero that is sharp, or has little loss, is the plasmon at 17.21 eV.", "Up to 8 eV, the mean ε₂ of the transitions between bands has a local peak of 24 at 2.2 eV. For light polarised along c, the ε₂ of the transitions between bands is already over 1 at 0.3 eV, the lowest energy that is looked at, so no onset is given. A clear window, in which it stays under 1 just above the plasmon, is looked for only where the plasmon lies under 5 eV.", "The absorption of a small sphere of it in water has no strong, clear peak between 0.5 and 5 eV, but rises to 51 μm² per μm³ by 5 eV. The sphere's plasmon needs ε₁ near −3.5 and a small ε₂.", "From 6.29 eV to 7.16 eV, ε₁ is negative for one polarisation and positive for another, and that is the widest of several such stretches. But to count as hyperbolic it has to be larger in size than ε₂ in both, and no such range is 0.05 eV wide. Within that stretch it comes nearest at 6.64 eV, where ε is 1.1 + 7.2i across c and −1.4 + 6.5i along c.", "ε₁ only grazes zero at the plasmon of 17.21 eV, so a small change in ε₁ would remove that crossing. At energies just above the plasmon it stays under 0.02, and it turns negative again at 17.35 eV. Its widest positive stretch after that is from 21.65 eV to the spectrum's end, at 24.00 eV."]}, "run_times": {"this_property": ["r²SCAN single point with independent-particle optics (4 atoms, 3,456 k-points, 36 empty bands, k·p interpolation between the k-points, spin-polarised): 2.3 min on 16 vCPUs (Intel Xeon)."]}}